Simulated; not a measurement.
{"formula": "Zn4In", "space_group": "Cmcm", "property": "electric field gradients and quadrupole couplings", "method": {"name": "r²SCAN", "program": "dft", "known_error": "In our tests on 74 crystals, 83 quadrupole couplings of various elements lay typically 10% from the measured ones, and within 25% four times in five, though small ones can be far off."}, "notes": ["The gradients are for atoms at rest. Vzz is the tensor's principal value of largest size. A coupling is the size of eQVzz/h, for the isotope's tabulated quadrupole moment Q (Stone, IAEA, INDC(NDS)-0833, 2021). A site's number counts its element's sites in the structure's order.", "Spin–orbit coupling is left out, which can move the gradients at and beside In. In our tests it moved some heavy elements' by next to nothing, and Bi's in Bi₂Se₃ by over half."], "caution": "Some of these results are doubtful; see the notes after them.", "values": {"sites": {"Zn1": {"Vzz_1e21_V_per_m2": -3.87, "asymmetry": 0.46, "isotope": "67Zn", "quadrupole_coupling_size_MHz": 11.4, "highest_NQR_line_MHz": 3.3}, "Zn2": {"Vzz_1e21_V_per_m2": 1.94, "asymmetry": 0.28, "isotope": "67Zn", "quadrupole_coupling_size_MHz": 5.71, "highest_NQR_line_MHz": 1.69}, "Zn3": {"Vzz_1e21_V_per_m2": -3.25, "asymmetry": 0.3, "isotope": "67Zn", "quadrupole_coupling_size_MHz": 9.59, "highest_NQR_line_MHz": 2.83}, "In": {"Vzz_1e21_V_per_m2": 3.73, "asymmetry": 0.65, "Vzz_axis": "along c", "isotope": "115In", "quadrupole_coupling_size_MHz": 69.6, "highest_NQR_line_MHz": 11.2}}}, "structure": {"cell": {"a": 3.013, "b": 14.196, "c": 7.868}, "sites": [["Zn", "4a", 0, 0, 0], ["Zn", "4c", 0, 0.4282, 0.25], ["Zn", "8f", 0, 0.1866, 0.5716], ["In", "4c", 0, 0.63, 0.25]], "relaxed_in": "r²SCAN", "starting_structure": "a calculated one from the Alexandria database"}, "ground_state": {"method": "r²SCAN", "program": "dft", "energy_above_hull_meV_per_atom": 69, "magnetic_order": "none"}, "notes_on_the_results": {"notes": ["By Löwdin's projections, In's p orbital along the axis of Vzz holds 1.03 electrons, and the two across it 0.94 each on average. These counts move charge from anions to cations, so they compare only between sites with like neighbours, and to about 0.03 electron. In our tests an imbalance of under 0.2 electron followed the gradient poorly.", "At Zn1, Zn2 and Zn3, a coarser mesh of k-points may change the gradient by up to a quarter, or by 0.04 × 10²¹ V/m² where it is small."]}, "run_times": {"this_property": ["r²SCAN single point with electric field gradients, 2 runs (10 atoms): 16 s (1,080 k-points) and 28 s (2,560 k-points) on 16 vCPUs (AMD EPYC).", "r²SCAN single point (10 atoms, 540 k-points): 40 s on 4 vCPUs (AMD EPYC).", "Together these used 14 vCPU-minutes."]}}